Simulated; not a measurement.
{"reaction": "[Ce(C₂H₇O₇P₂)(H₂O)₇]³⁺ ⇌ [Ce(C₂H₆O₇P₂)(H₂O)₇]²⁺ + H⁺", "what": "Loss of a proton from Ce(IV) with 1 × 1-hydroxyethane-1,1-diphosphonate, at a net charge of +3", "ligand": {"name": "1-hydroxyethane-1,1-diphosphonate", "as_a_neutral_molecule": "C₂H₈O₇P₂", "SMILES_without_its_movable_protons,_and_with_its_donors_numbered": "[O-:1]P([O-:2])(=[O:3])C(C)([O-:7])P([O-:4])([O-:5])=[O:6]"}, "about": "An equilibrium in water at 25 °C and infinite dilution, of the sort that decides what wet etches, cleans and polishes dissolve and keep in solution. A complex here has one central atom, and is given in its lowest form found, with whatever number of bound waters that has. Ions and ligands are crossed to fill series, so many of these species would really precipitate, polymerise or react further, or form too slowly to be seen, and none of that is considered.", "series": ["Loss of a proton from M(IV) with 1 × 1-hydroxyethane-1,1-diphosphonate, at a net charge of +3", "Loss of a proton from Ce(IV) with 1 × L, at a net charge of +3", "Loss of a proton from Ce(IV) with n × 1-hydroxyethane-1,1-diphosphonate, at a net charge of +5 − 2n", "Loss of a proton from Ce(IV) with 1 × 1-hydroxyethane-1,1-diphosphonate, at a net charge of q"], "method": {"solvent": "There are two models of the water, both inside a continuum. The fuller one gives each solute 12 explicit outer waters, beyond any that are bound to its centre. The other has no outer waters. The continuum has no hydrogen bonds, and hydrates small or highly charged ions too weakly, so without outer waters a reaction that neutralises charge is often too favourable by many powers of ten.", "structures": "The learned potential OrbMol-v2, with a cheap continuum and corrections from DFT, searched the number of bound waters, the donors, the protons' places, the shape and the conformation. The lowest forms were then relaxed in B3LYP-D4 by PySCF, in C-PCM water with SMD's radii, with def2-SVP on H to F, def2-TZVP on heavier atoms (less the main groups' f functions), and diffuse functions on N, chalcogens and halogens. They were ranked by their free energy in ωB97M-V, the main method, less 8 kJ/mol for each bound water, which is our estimate of its gain from outer waters. The lowest was given outer waters, as were any close second and any likely form with one or two more bound waters, which may last only among outer ones. The lowest of those was then taken, by that method and the potential's vibrations, or by DFT's own where those were in doubt. It's used in every method. The model with no outer waters uses the form from which that cluster was begun, which needn't be its own lowest. Except under its clusters, a species is described below as it is with no outer waters.", "outer_waters": "The learned potential searched about 250 arrangements of the outer waters on that form, and B3LYP-D4 relaxed the whole of the likeliest cluster in which the solute keeps its protons and ligands. Its vibrations are from one-sided differences of DFT's forces, less the potential's estimate of their anharmonic error. A solute X has the chemical potential of X(H₂O)₁₂, less that of (H₂O)₁₂ at a twelfth of the liquid's concentration. One minimum so stands for the liquid's many arrangements. Bound waters may come off as it relaxes, which leaves more than 12 outer ones, and those further ones are subtracted at water's own chemical potential. The solute's conformation isn't searched again among the waters, so it may keep an inner hydrogen bond that they would really open. A free ligand, or an ion with only water's ligands, usually has the mean of two or three independent searches. Any CCSD(T) value with outer waters is ωB97M-V's, plus what CCSD(T) changes in the reaction without them, in which each proton is for this counted as H₃O⁺ less H₂O. There is none if a species has another form among the waters.", "free_energies": "All methods share the terms for nuclear motion: a rigid rotor with B3LYP-D4's unscaled harmonic vibrations, from differences of its forces, with Grimme's free-rotor entropy for modes under about 100 cm⁻¹. Small imaginary wavenumbers, which waters' nearly free turns often give, count as real. The terms include the spin's multiplicity and the symmetry number, which for a complex and its clusters is that of its donors on the nearest ideal polyhedron, halved if it's chiral and its ligand isn't. A linear complex has the whole molecule's, if that is larger. Other forms, conformers and orbital degeneracy aren't counted. Solutes are at 1 mol/L, and water is the pure liquid.", "stand_ins": "So it searched again, with a closed-shell element standing in for the centre, for the forms and outer waters of [Ce(C₂H₇O₇P₂)(H₂O)₇]³⁺, and for the forms and outer waters of [Ce(C₂H₆O₇P₂)(H₂O)₇]²⁺. DFT relaxed both results with the real element, and the second was taken if it was clearly lower or a new form.", "further_searches": "DFT also relaxed a form of [Ce(C₂H₆O₇P₂)(H₂O)₇]²⁺ that was taken from a like ion or from a second search, and compared it with outer waters.", "energies": "Final energies are single points by PySCF, in the def2-TZVPD basis with density fitting, in SMD's continuum of water at 25 °C, with SMD18's radii for Br and I and at least 2 Å for each metal. Elements past Kr have def2's scalar-relativistic core potentials, and there is no other relativity, no spin–orbit coupling and no counterpoise correction. The second continuum is C-PCM, with 1.2 times the van der Waals radii (1.32 Å for H, and at least 2.4 Å for metals) and no surface tensions. The values in a vacuum are on the same structures. There most ions with two or more negative charges don't bind their last electrons, which only the basis holds in. Ce has def2-TZVP, with no diffuse functions.", "water": "With outer waters, a water molecule's chemical potential is the step from (H₂O)₁₂ to (H₂O)₁₃, by the means of about 16 searches of each. Without them, it's that of one molecule in the continuum, at 55.34 mol/L.", "protons": "With outer waters, the proton's chemical potential is calculated, as the step from (H₂O)₁₂ to H⁺(H₂O)₁₂. Without them it isn't calculated: its hydration free energy is −1112.5 kJ/mol, which Tissandier and colleagues derived from measurements (as given by Kelly, Cramer and Truhlar, J. Phys. Chem. B 111, 408).", "properties": "Charges, spins and Wiberg's bond orders are of ωB97M-V's orbitals in SMD, in intrinsic atomic orbitals that are built on the free atoms' Hartree–Fock orbitals. The frontier levels are that calculation's too, where the lowest empty one is often a diffuse state, and the dipole is about the centre of mass.", "tests": "Of 464 species that were searched again with twice the starts, 13 came out over 14 kJ/mol lower with outer waters, which is 2.5 powers of ten in a constant, and 13 as much higher. The largest fall was 25 kJ/mol. Of 925 searches of outer waters on ions that had several, 1 ended over 25 kJ/mol above their middle one, or the lower of two. Such a stray is left out, but wouldn't be noticed in a complex with a ligand, which nearly always has only one. In 189 reactions with no outer waters, ωB97M-V/def2-QZVPPD was 2.9 kJ/mol from the main method on average (4.2% of their free energies' mean size). In 189 reactions with no outer waters, ωB97M-V by Psi4 was 0.9 kJ/mol from the main method on average (1.3% of their free energies' mean size).", "runs": "The runs below include those on rival forms, whose warnings needn't apply to the forms that are used."}, "results": [{"model": "with 12 outer waters", "equation": "[Ce(C₂H₇O₇P₂)(H₂O)₇]³⁺ ⇌ [Ce(C₂H₆O₇P₂)(H₂O)₇]²⁺ + H⁺", "known_error": "Against 183 pKa values of complexes and oxoacids that were measured, or follow from measured constants, ωB97M-V's values with 12 outer waters were 1.6 powers of ten off on average (26% of their mean size), with a mean error of −0.3. The other methods' average misses were: PBE0-D3(BJ) 2.2, r²SCAN-D4 2.6, CCSD(T) 2.1 (on 81). Between like-charged cases that differ only in the ion or the ligand, the 1548 changes were off by 55% of their measured mean size, and 90% of the 1221 of a power of ten or more had the right sign. Within one oxidation state, the 563 changes were off by 80% of their measured mean size, and 85% of the 362 of a power of ten or more had the right sign. The check of ωB97M-V, whose marks were 2 powers of ten, 50% and 85%, was missed. For the 15 with this case's charges, the mean error was −0.6, with a standard deviation of 1.4. For the 4 with this ligand, the mean error was +0.4. Too few have this ion to give an error for those.", "scatter": "Independent searches of one solute's outer waters scatter by about 6 kJ/mol, which here is a standard deviation of about 1.4 in the value.", "pKa": {"ωB97M-V": -4.6, "PBE0-D3(BJ)": -4.6, "r²SCAN-D4": -5.8}, "agreement": "The 3 methods agree in sign, and span 1.2, or 26% of ωB97M-V's value. They share the structures and the model of the water, whose errors aren't in that spread."}, {"model": "with no outer waters", "equation": "[Ce(C₂H₇O₇P₂)(H₂O)₇]³⁺ ⇌ [Ce(C₂H₆O₇P₂)(H₂O)₇]²⁺ + H⁺", "known_error": "Against 184 pKa values of complexes and oxoacids that were measured, or follow from measured constants, ωB97M-V's values with no outer waters were 3.7 powers of ten off on average (61% of their mean size), with a mean error of −1.6. The other methods' average misses were: PBE0-D3(BJ) 3.7, r²SCAN-D4 3.6, LC-ωPBE-D3(BJ) 3.8, CCSD(T) 4.3 (on 98). Between like-charged cases that differ only in the ion or the ligand, the 1583 changes were off by 91% of their measured mean size, and 87% of the 1256 of a power of ten or more had the right sign. Within one oxidation state, the 564 changes were off by 118% of their measured mean size, and 85% of the 363 of a power of ten or more had the right sign. The check of ωB97M-V, whose marks were 2 powers of ten, 50% and 85%, was missed. For the 15 with this case's charges, the mean error was −6.8, with a standard deviation of 3.8. For the 4 with this ligand, the mean error was +0.4. Too few have this ion to give an error for those.", "pKa": {"ωB97M-V": -8.9, "PBE0-D3(BJ)": -6.4, "r²SCAN-D4": -7.9, "LC-ωPBE-D3(BJ)": -6.6}, "agreement": "The 4 methods agree in sign, and span 2.5, or 28% of ωB97M-V's value. They share the structures and the model of the water, whose errors aren't in that spread.", "in_another_continuum": {"ωB97M-V in C-PCM": -12.4}}], "free_energy's_parts_kJ_per_mol": {"ωB97M-V energy in a vacuum": 403.7, "ωB97M-V SMD solvation": 709.6, "the protons' cited hydration": -1112.5, "B3LYP-D4 nuclear motion, with spin and symmetry": -51.5, "total with no outer waters": -50.8, "ωB97M-V change to the model with outer waters": 24.3, "total with 12 outer waters": -26.4}, "species": [{"species": "[Ce(C₂H₇O₇P₂)(H₂O)₇]³⁺", "spin": "singlet", "coordination_number": 9, "shape": "tricapped trigonal prismatic", "bonds_to_the_centre": [{"donor": "phosphoryl O of C₂H₇O₇P₂", "B3LYP-D4_lengths_Å": [2.228, 2.35], "ωB97M-V_bond_orders": [0.82, 0.57]}, {"donor": "H₂O", "B3LYP-D4_lengths_Å": [2.453, 2.462, 2.483, 2.497, 2.502, 2.517, 2.525], "ωB97M-V_bond_orders": [0.44, 0.42, 0.41, 0.4, 0.39, 0.4, 0.37]}], "ωB97M-V_charges_e": {"Ce": 1.46, "C₂H₇O₇P₂": 0.0, "H₂O, on average": 0.22}, "the_ligands'_movable_protons_are_on": {"phosphoryl O": 3, "alcohol O": 1}, "most_positive_proton": {"on": "O", "ωB97M-V_charge_e": 0.458, "B3LYP-D4_bond_length_Å": 0.976}, "ωB97M-V_levels_eV": {"highest filled": -10.74, "lowest empty": -3.115}, "ωB97M-V_dipole_D": 26.04, "ωB97M-V_SMD_solvation_energy_kJ_per_mol": -1765.3, "B3LYP-D4_zero_point_energy_kJ_per_mol": 764.3, "symmetry_number": 1, "searched": {"relaxations by the learned potential": 504, "constitutions ranked by DFT": 56, "forms that DFT began to relax": 18}, "other_forms": [{"form": "[Ce(C₂H₇O₇P₂)(H₂O)₈]³⁺", "spin": "singlet", "shape": "capped square antiprismatic", "donors": {"phosphoryl O of C₂H₇O₇P₂": 1, "H₂O": 8}, "the_ligands'_movable_protons_are_on": {"phosphoryl O": 3, "alcohol O": 1}, "free_energy_above_it_with_no_outer_waters_kJ_per_mol": {"ωB97M-V": 26.2, "PBE0-D3(BJ)": 22.3, "r²SCAN-D4": 20.8, "LC-ωPBE-D3(BJ)": 27.5}}], "B3LYP-D4_harmonic_wavenumbers_cm⁻¹": "42 63 70 89 97 106 107 115 125 126 136 141 150 152 156 163 173 174 179 186 190 195 200 201 210 214 217 227 228 229 238 240 243 258 265 270 278 283 290 301 308 315 347 354 361 369 373 388 392 404 417 424 443 444 499 510 512 524 526 535 550 553 571 579 621 635 784 805 886 892 895 909 946 970 996 1014 1075 1089 1111 1117 1144 1186 1309 1389 1435 1442 1536 1545 1552 1558 1559 1594 1612 3048 3138 3158 3357 3455 3511 3711 3722 3728 3731 3733 3734 3735 3737 3783 3786 3814 3815 3818 3818 3820", "B3LYP-D4_atoms_Å": "Ce 0.000 0.000 0.000; O 1.892 -1.089 0.443; P 3.381 -0.764 0.655; O 4.042 -0.103 -0.509; O 4.153 -2.079 1.058; C 3.434 0.400 2.090; C 4.858 0.591 2.612; O 2.555 -0.114 3.090; P 2.718 1.973 1.445; O 1.341 1.705 0.904; O 3.721 2.578 0.404; O 2.740 3.077 2.555; H 5.526 0.949 1.818; H 5.236 -0.368 2.991; H 4.859 1.325 3.432; O -2.463 -0.352 -0.222; O -0.318 -1.278 -2.080; O -1.328 1.847 1.095; O 1.661 0.570 -1.804; O -0.814 1.705 -1.612; O -0.638 -2.380 0.433; O -0.060 -0.494 2.402; H 3.732 -2.641 1.736; H 2.753 0.295 3.950; H 4.047 1.899 -0.232; H 2.019 3.057 3.212; H -2.887 -0.868 0.484; H -3.019 0.433 -0.355; H 0.114 -0.865 -2.847; H -1.232 -1.475 -2.344; H -2.092 1.575 1.630; H -0.760 2.375 1.679; H 1.628 1.508 -2.052; H 2.593 0.390 -1.542; H -1.588 2.200 -1.297; H -1.034 1.388 -2.504; H -1.365 -2.772 -0.078; H -0.848 -2.537 1.369; H -0.658 0.071 2.917; H 0.849 -0.353 2.771", "its_clusters_with_outer_waters": [{"hydrogen_bonds_given_to_the_outer_waters": 13, "hydrogen_bonds_taken_from_them": 2, "ωB97M-V_charge_on_them_e": 0.98, "B3LYP-D4_bonds_to_the_centre_Å": {"phosphoryl O of C₂H₇O₇P₂": [2.211, 2.322], "H₂O": [2.404, 2.451, 2.458, 2.485, 2.516, 2.605, 2.646]}, "ωB97M-V_chemical_potential_less_that_with_no_outer_waters_kJ_per_mol": -69.8}], "the_first_cluster's_B3LYP-D4_atoms_Å": "Ce 0.000 0.000 0.000; O 1.836 -1.121 0.509; P 3.317 -0.919 0.881; O 4.161 -0.382 -0.232; O 3.820 -2.284 1.468; C 3.333 0.327 2.245; C 4.728 0.470 2.862; O 2.375 -0.084 3.212; P 2.770 1.896 1.453; O 1.494 1.641 0.685; O 3.950 2.370 0.516; O 2.605 3.007 2.502; H 5.484 0.705 2.101; H 4.999 -0.475 3.354; H 4.726 1.271 3.615; O -2.453 -0.395 0.028; O -0.086 -1.694 -1.779; O -1.144 2.062 0.876; O 1.792 0.398 -1.848; O -0.865 1.264 -1.853; O -0.574 -2.397 0.963; O -0.175 -0.188 2.437; H 3.043 -2.898 1.736; H 2.357 0.543 3.989; H 4.286 1.624 -0.034; H 1.570 3.264 2.735; H -2.754 -0.766 0.896; H -3.044 0.389 -0.119; H -0.499 -1.341 -2.603; H -0.587 -2.524 -1.584; H -1.979 1.947 1.361; H -0.581 2.620 1.453; H 1.810 1.340 -2.079; H 2.685 0.202 -1.496; H -1.516 2.018 -1.755; H -1.174 0.719 -2.619; H -1.089 -2.989 0.367; H -1.123 -2.249 1.749; H -0.611 0.511 2.984; H 0.761 -0.225 2.768; O -3.479 -1.907 -2.093; H -4.448 -1.901 -2.115; H -3.222 -1.367 -1.310; O -1.675 -0.566 -3.675; H -2.470 -1.033 -3.326; H -1.721 -0.594 -4.642; O -3.404 -1.100 2.491; H -2.785 -1.390 3.182; H -4.156 -1.711 2.549; O 0.248 3.545 2.906; H -0.253 2.938 3.508; H 0.054 4.482 3.176; O -1.736 -3.750 -1.082; H -1.694 -4.668 -1.389; H -2.521 -3.331 -1.505; O -4.221 1.667 -0.111; H -4.202 1.795 0.865; H -5.134 1.434 -0.338; O -2.677 3.208 -1.743; H -3.314 2.784 -1.119; H -2.370 4.009 -1.291; O -3.640 1.640 2.607; H -4.376 1.986 3.135; H -3.706 0.656 2.656; O 2.149 1.595 5.282; H 1.605 1.225 5.995; H 1.645 2.358 4.955; O 1.746 -3.736 2.010; H 1.567 -3.835 2.958; H 0.969 -3.252 1.648; O -1.291 1.691 4.071; H -2.195 1.766 3.681; H -1.409 1.442 5.000; O -0.200 6.114 3.549; H -0.042 6.332 4.482; H -1.110 6.409 3.380"}, {"species": "[Ce(C₂H₆O₇P₂)(H₂O)₇]²⁺", "spin": "singlet", "coordination_number": 9, "shape": "tricapped trigonal prismatic", "bonds_to_the_centre": [{"donor": "phosphoryl O of C₂H₆O₇P₂", "B3LYP-D4_lengths_Å": [2.211, 2.24], "ωB97M-V_bond_orders": [0.84, 0.79]}, {"donor": "H₂O", "B3LYP-D4_lengths_Å": [2.495, 2.496, 2.511, 2.52, 2.527, 2.537, 2.556], "ωB97M-V_bond_orders": [0.41, 0.4, 0.38, 0.37, 0.38, 0.36, 0.34]}], "ωB97M-V_charges_e": {"Ce": 1.42, "C₂H₆O₇P₂": -0.84, "H₂O, on average": 0.2}, "the_ligands'_movable_protons_are_on": {"phosphoryl O": 2, "alcohol O": 1}, "most_positive_proton": {"on": "O", "ωB97M-V_charge_e": 0.443, "B3LYP-D4_bond_length_Å": 0.974}, "ωB97M-V_levels_eV": {"highest filled": -10.252, "lowest empty": -2.767}, "ωB97M-V_dipole_D": 31.36, "ωB97M-V_SMD_solvation_energy_kJ_per_mol": -1055.6, "B3LYP-D4_zero_point_energy_kJ_per_mol": 733.3, "symmetry_number": 1, "searched": {"relaxations by the learned potential": 1120, "constitutions ranked by DFT": 120, "forms that DFT began to relax": 26}, "other_forms": [{"form": "[Ce(C₂H₇O₇P₂)(OH)(H₂O)₆]²⁺", "spin": "singlet", "shape": "tricapped trigonal prismatic", "donors": {"phosphoryl O of C₂H₇O₇P₂": 2, "H₂O": 6, "OH": 1}, "the_ligands'_movable_protons_are_on": {"phosphoryl O": 3, "alcohol O": 1}, "free_energy_above_it_with_no_outer_waters_kJ_per_mol": {"ωB97M-V": 13.5, "PBE0-D3(BJ)": 13.2, "r²SCAN-D4": 16.4, "LC-ωPBE-D3(BJ)": 9.6}}, {"form": "[Ce(C₂H₇O₇P₂)(OH)(H₂O)₅]²⁺", "spin": "singlet", "shape": "square antiprismatic", "donors": {"phosphoryl O of C₂H₇O₇P₂": 2, "H₂O": 5, "OH": 1}, "the_ligands'_movable_protons_are_on": {"phosphoryl O": 3, "alcohol O": 1}, "free_energy_above_it_with_no_outer_waters_kJ_per_mol": {"ωB97M-V": 7.2, "PBE0-D3(BJ)": 1.7, "r²SCAN-D4": 12.9, "LC-ωPBE-D3(BJ)": -4.0}}, {"form": "[Ce(C₂H₆O₇P₂)(H₂O)₆]²⁺", "spin": "singlet", "shape": "square antiprismatic", "donors": {"phosphoryl O of C₂H₆O₇P₂": 2, "H₂O": 6}, "the_ligands'_movable_protons_are_on": {"phosphoryl O": 2, "alcohol O": 1}, "free_energy_above_it_with_no_outer_waters_kJ_per_mol": {"ωB97M-V": -11.8, "PBE0-D3(BJ)": -18.6, "r²SCAN-D4": -10.6, "LC-ωPBE-D3(BJ)": -19.3}}], "B3LYP-D4_harmonic_wavenumbers_cm⁻¹": "17 34 63 81 87 90 105 108 114 118 125 137 142 148 148 158 160 170 173 174 181 191 192 200 210 214 218 223 227 229 230 246 251 264 265 275 277 285 297 303 319 344 355 360 369 371 382 391 395 422 425 434 446 451 498 500 512 513 522 524 531 533 540 636 700 792 806 854 875 883 922 940 976 985 1002 1093 1106 1124 1186 1220 1317 1384 1433 1444 1540 1548 1550 1555 1560 1576 1629 3045 3131 3155 3364 3396 3727 3736 3737 3738 3739 3742 3744 3746 3784 3797 3821 3821 3822 3824 3831", "B3LYP-D4_atoms_Å": "Ce 0.000 0.000 0.000; O -1.225 1.836 -0.130; P -2.580 2.479 -0.499; O -2.969 3.458 0.704; O -2.631 3.233 -1.772; C -3.837 1.115 -0.408; C -5.193 1.583 -0.936; O -3.922 0.666 0.956; P -3.214 -0.345 -1.343; O -1.996 -0.854 -0.549; O -2.930 -0.008 -2.765; O -4.354 -1.450 -1.278; H -5.127 1.853 -1.998; H -5.532 2.465 -0.371; H -5.935 0.781 -0.817; O 0.494 -2.193 -1.217; O -1.491 -0.024 2.040; O 2.462 -0.550 -0.265; O 1.257 1.078 1.888; O -0.200 0.237 -2.476; O 1.384 1.910 -0.886; O 0.512 -1.846 1.599; H -2.806 3.108 1.598; H -4.481 1.275 1.467; H -4.569 -1.790 -0.391; H 0.114 -2.962 -0.761; H 0.100 -2.194 -2.105; H -2.403 0.222 1.749; H -1.242 0.636 2.706; H 2.587 -1.490 -0.477; H 3.011 -0.369 0.515; H 1.116 2.036 1.973; H 1.109 0.708 2.774; H 0.152 1.094 -2.766; H -1.140 0.199 -2.785; H 2.321 1.947 -0.635; H 1.009 2.781 -0.676; H 1.445 -2.084 1.729; H 0.133 -1.715 2.484", "forms_compared_with_outer_waters": {"about": "Each is from its own search, and as DFT left it. Their free energies are by ωB97M-V and B3LYP-D4's vibrations, since the learned potential's were in doubt here.", "forms": [{"form": "[Ce(C₂H₆O₇P₂)(H₂O)₇]²⁺", "spin": "singlet", "shape": "tricapped trigonal prismatic", "donors": {"phosphoryl O of C₂H₆O₇P₂": 2, "H₂O": 7}, "the_ligands'_movable_protons_are_on": {"phosphoryl O": 2, "alcohol O": 1}, "free_energy_kJ_per_mol": 0}, {"form": "[Ce(C₂H₆O₇P₂)(H₂O)₆]²⁺", "spin": "singlet", "shape": "square antiprismatic", "donors": {"phosphoryl O of C₂H₆O₇P₂": 2, "H₂O": 6}, "the_ligands'_movable_protons_are_on": {"phosphoryl O": 2, "alcohol O": 1}, "free_energy_kJ_per_mol": 3}, {"form": "[Ce(C₂H₇O₇P₂)(OH)(H₂O)₆]²⁺", "spin": "singlet", "shape": "tricapped trigonal prismatic", "donors": {"phosphoryl O of C₂H₇O₇P₂": 2, "H₂O": 6, "OH": 1}, "the_ligands'_movable_protons_are_on": {"phosphoryl O": 3, "alcohol O": 1}, "free_energy_kJ_per_mol": 28}]}, "its_clusters_with_outer_waters": [{"hydrogen_bonds_given_to_the_outer_waters": 13, "hydrogen_bonds_taken_from_them": 6, "ωB97M-V_charge_on_them_e": 0.67, "B3LYP-D4_bonds_to_the_centre_Å": {"phosphoryl O of C₂H₆O₇P₂": [2.206, 2.212], "H₂O": [2.479, 2.495, 2.524, 2.55, 2.567, 2.582, 2.589]}, "ωB97M-V_chemical_potential_less_that_with_no_outer_waters_kJ_per_mol": -52.5}], "the_first_cluster's_B3LYP-D4_atoms_Å": "Ce 0.000 0.000 0.000; O -1.086 1.896 -0.300; P -2.375 2.627 -0.720; O -2.757 3.604 0.466; O -2.248 3.393 -1.998; C -3.734 1.361 -0.732; C -4.988 1.906 -1.418; O -3.981 0.981 0.627; P -3.165 -0.207 -1.521; O -1.994 -0.708 -0.643; O -2.798 0.006 -2.953; O -4.343 -1.230 -1.342; H -4.796 2.100 -2.481; H -5.307 2.845 -0.944; H -5.805 1.175 -1.331; O 0.391 -2.260 -1.115; O -1.703 0.341 1.911; O 2.461 -0.782 0.189; O 1.165 0.984 1.954; O -0.025 0.131 -2.520; O 1.592 1.848 -0.801; O 0.042 -1.817 1.710; H -2.315 3.393 1.349; H -4.487 1.691 1.109; H -4.283 -1.818 -0.495; H -0.286 -2.894 -0.778; H 0.214 -2.158 -2.063; H -2.562 0.556 1.461; H -1.485 1.174 2.383; H 2.521 -1.727 0.470; H 2.778 -0.269 0.952; H 1.081 1.960 1.940; H 0.837 0.639 2.822; H 0.151 1.056 -2.834; H -0.944 -0.039 -2.832; H 2.500 1.566 -1.079; H 1.682 2.538 -0.115; H 0.839 -2.395 1.635; H 0.066 -1.430 2.623; O 3.859 0.680 -1.707; H 4.734 0.954 -1.393; H 3.592 -0.056 -1.117; O 2.303 -3.295 1.236; H 2.923 -3.563 1.933; H 2.202 -4.070 0.661; O -1.406 3.031 2.644; H -1.622 3.498 3.465; H -0.530 3.376 2.348; O -0.102 5.193 -0.738; H -0.791 4.745 -1.265; H 0.606 5.379 -1.374; O -1.499 -3.695 0.326; H -1.113 -3.143 1.041; H -1.306 -4.612 0.574; O -2.066 -0.289 5.395; H -2.602 -0.779 4.733; H -2.454 0.599 5.422; O 0.950 3.726 1.339; H 0.542 4.247 0.598; H 1.589 4.324 1.755; O -4.098 -2.771 0.688; H -3.235 -3.211 0.500; H -3.927 -2.309 1.538; O 0.293 2.765 -3.129; H -0.604 3.035 -2.835; H 0.817 2.744 -2.302; O -3.057 -1.715 3.145; H -2.506 -2.504 3.267; H -2.464 -1.060 2.709; O 0.301 -0.465 4.063; H -0.533 -0.341 4.588; H 0.974 -0.766 4.693; O -5.328 2.908 1.940; H -4.746 3.661 1.744; H -5.302 2.817 2.905"}], "run_times": ["a search by a learned potential (OrbMol-v2, with a cheap continuum), with single points and forces by B3LYP-D4 in C-PCM water in PySCF, 3 runs (42 to 46 atoms): 2,649 to 3,558 s each on 16 vCPUs (AMD EPYC, Intel Xeon).", "relaxation of the likeliest forms by B3LYP-D4 in C-PCM water, in PySCF, 4 runs (42 to 43 atoms): 2,367 to 5,888 s each on 32 vCPUs (AMD EPYC).", "a search by a learned potential (OrbMol-v2, with a cheap continuum and a closed-shell stand-in for the centre), with single points and forces by B3LYP-D4 in C-PCM water in PySCF, 2 runs (42 to 43 atoms): 3,814 to 4,874 s each on 16 vCPUs (AMD EPYC).", "a search by a learned potential (OrbMol-v2, with a cheap continuum), with single points by B3LYP-D4 in C-PCM water in PySCF (3 atoms): 18 s on 8 vCPUs (AMD EPYC).", "relaxation of the likeliest forms by B3LYP-D4 in C-PCM water, in PySCF (3 atoms): 17 s on 4 vCPUs (AMD EPYC).", "vibrations by B3LYP-D4 in C-PCM water, in PySCF (3 atoms): 5 s on 4 vCPUs (AMD EPYC).", "def2-TZVPD single points in PySCF, in four functionals in SMD water, and in ωB97M-V also in C-PCM and a vacuum (3 atoms): 11 s on 4 vCPUs (AMD EPYC).", "def2-TZVPD single points in PySCF, in four functionals in SMD water, and in ωB97M-V also in C-PCM and a vacuum, 20 runs (33 to 43 atoms): 1,000 to 2,747 s each on 16 vCPUs (AMD EPYC, Intel Xeon).", "vibrations by B3LYP-D4 in C-PCM water, in PySCF, 13 runs (36 to 43 atoms): 1,449 to 3,923 s each on 32 vCPUs (AMD EPYC, Intel Xeon).", "a search of outer waters by a learned potential (OrbMol-v2, with a cheap continuum), 4 runs (72 to 76 atoms): 2,348 to 2,550 s each on 32 vCPUs (AMD EPYC).", "relaxation with outer waters by B3LYP-D4 in C-PCM water, in PySCF, 4 runs (72 to 76 atoms): 2,986 to 5,468 s each on 32 vCPUs (AMD EPYC, Intel Xeon).", "a search of outer waters by a learned potential (OrbMol-v2, with a cheap continuum), with a closed-shell stand-in for the centre, 4 runs (72 to 76 atoms): 1,902 to 2,964 s each on 32 vCPUs (AMD EPYC, Intel Xeon).", "vibrations with outer waters by B3LYP-D4 in C-PCM water, in PySCF, 30 runs (72 to 76 atoms): 3,019 to 8,637 s each on 32 vCPUs (AMD EPYC, Intel Xeon).", "def2-TZVPD single points in PySCF, in three functionals in SMD water, 4 runs (72 to 76 atoms): 1,879 to 2,811 s each on 60 vCPUs (AMD EPYC, Intel Xeon).", "a search by a learned potential (OrbMol-v2, with a cheap continuum), with single points by B3LYP-D4 in C-PCM water in PySCF (42 atoms): 2,842 s on 16 vCPUs (AMD EPYC).", "relaxation of the likeliest forms by B3LYP-D4 in C-PCM water, in PySCF, 2 runs (36 to 39 atoms): 306 to 4,505 s each on 16 vCPUs (AMD EPYC).", "relaxation with outer waters in PySCF, with no result as it ran out of memory, 4 runs: 278 to 459 s each on 32 vCPUs (AMD EPYC, Intel Xeon).", "relaxation with outer waters by B3LYP-D4 in C-PCM water, in PySCF, 4 runs (75 atoms): 4,342 to 6,436 s each on 60 vCPUs (AMD EPYC, Intel Xeon).", "vibrations with outer waters in PySCF, with no result as it passed its time limit: 10,804 s on 32 vCPUs (AMD EPYC).", "vibrations with outer waters by B3LYP-D4 in C-PCM water, in PySCF (72 atoms): 3,981 s on 60 vCPUs (Intel Xeon)."]}